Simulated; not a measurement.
{"formula": "KOH", "space_group": "P2_1/c", "property": "relaxed structure and ground state", "method": {"name": "r²SCAN+D3", "program": "dft", "in_general": "The crystal is relaxed with density functional theory in a plane-wave PAW code, using r²SCAN+D3, with spin. That is r²SCAN, a meta-GGA functional, with the D3(BJ) correction for dispersion forces. DFT starts from a learned potential's guess (PET-MAD or PET-OMat) where that lies near the starting structure, and from the starting structure too where the guess goes far. A few collinear magnetic orders are tried wherever a moment survives, and the relaxation keeps the starting symmetry unless such an order lowers it. All this is at 0 K, for perfectly ordered crystals, without zero-point energy, spin–orbit coupling or a Hubbard U. D3 adds an attraction between pairs of atoms, whose strength goes by their elements and their numbers of neighbours. It is used with Becke–Johnson damping and without its three-body term. D4 has one, but its pair terms differ too, since they depend on charges and have other fitted numbers. In the binding between layers, chains or molecules, that difference outweighed the triples in about half of 38 crystals that we compared. For some elements the pairs' strength can change abruptly with the number of neighbours, which put steps of up to 75 meV per atom in the energies of their measured crystals as we scaled the cells. Such steps turned up with Cr, Mn, Fe, Co, Ni, Ge, Mo, Tc, Ru, Pd, In, Sn, W, Re, Tl and Pb, though seldom with some of them.", "caveats": ["When hot, KOH is cubic, with its OH ions oriented at random. This is an ordered monoclinic form."]}, "structure": {"cell": {"a": 5.54, "b": 3.941, "c": 7.777, "beta": 110.83}, "sites": [["K", "4e", 0.221, 0.2487, 0.4307], ["O", "4e", 0.2911, 0.7322, 0.1991], ["H", "4e", 0.4344, 0.608, 0.7336]], "relaxed_in": "r²SCAN+D3", "starting_structure": "a measured one, of the deuterated compound, from the Crystallography Open Database", "before_relaxation": {"space_group": "P2_1/c", "cell": {"a": 5.903, "b": 3.942, "c": 7.922, "beta": 113.95}, "sites": [["K", "4e", 0.205, 0.243, 0.441], ["O", "4e", 0.266, 0.736, 0.211], ["H", "4e", 0.431, 0.639, 0.737]]}}, "values": {"volume_Å3_per_atom": 13.23, "density_g_per_cm3": 2.35, "formation_energy_eV_per_atom": -1.49, "band_gap_eV": 4.69, "least_direct_gap_eV": 4.71, "magnetic_order": "none"}, "measured": ["Measured at an unlisted temperature: a = 5.903 Å, b = 3.942 Å, c = 7.922 Å and β = 113.95° (Mach et al., Zeitschrift für anorganische und allgemeine Chemie 553, 187, 1987; COD 1538672). That crystal had deuterium in place of hydrogen. The relaxed volume is 5.8% smaller. In the measured cell, the relaxed fractional coordinates put every atom within 0.21 Å of its measured place."], "notes_on_the_results": {"notes": ["Relaxed KOH: space group P2_1/c, 12 atoms in the primitive cell, 13.23 Å³ per atom, 2.35 g/cm³", "Neighbours: K has 7 O at 2.65 to 3.20 Å. O has 1 H at 0.97 Å and 7 K at 2.65 to 3.20 Å. H has 1 O at 0.97 Å, and faces 1 O at 1.95 Å (O–H···O 177°). The shortest K–K distance is 3.49 Å.", "The strongest bonds, judged by their lengths, form a three-dimensional network, which would be layers without the K–O bonds of 3.17 Å or more.", "DFT ends in this structure both from the starting structure and from a learned potential's guess.", "Formation energy: −1.490 eV per atom, from bcc K (space group Im-3m), O₂ molecules and H₂ molecules.", "Magnetism: no moments survive from a start with parallel spins.", "Band gap (r²SCAN+D3): 4.69 eV, indirect, from the zone-boundary point k = (0.5, 0, 0) to Γ. The least direct gap is 4.71 eV, at Γ. Here k is in the reciprocal axes of the conventional cell."]}, "run_times": {"this_calculation": ["r²SCAN+D3 single point, 3 runs (12 atoms): from 9 s (60 k-points, spin-polarised) to 12 s (50 k-points, spin-polarised) on 4 vCPUs, summing to 32 s.", "r²SCAN+D3 relaxation, 2 runs (12 atoms): 13 s (36 k-points, 8 steps) and 26 s (60 k-points, 7 steps) on 4 vCPUs (AMD EPYC).", "r²SCAN+D3 single point with band energies (12 atoms, 60 k-points, bands at 135 k-points): 4 s on 16 vCPUs (AMD EPYC).", "r²SCAN+D3 single point with band energies (12 atoms, 60 k-points, bands at 22 k-points): 3 s on 4 vCPUs (AMD EPYC).", "s-dftd3, D3 dispersion energies at several volumes (12 atoms): 1 s on 4 vCPUs (Intel Xeon).", "Together these used 6.1 vCPU-minutes."]}}